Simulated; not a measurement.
{"formula": "Rh2Ir3Pt2", "space_group": "Cmmm", "property": "plasma frequency and Fermi velocity", "method": {"name": "r²SCAN", "program": "The DFT code and BoltzTraP2 26.3.1", "known_error": "In our tests on 28 metals, its plasma frequencies missed the measured ones by 13% in the median and were mostly too high, most of all in the magnets Fe and FeSn, at 1.7 and 2.6 times the measured."}, "notes": ["BoltzTraP2 interpolated the bands from 2256 irreducible k-points. The sums over the Fermi surface are at 300 K, without spin–orbit coupling. The plasma frequency is Drude's, unscreened. All electrons are taken to have one mean free path λ, which isn't calculated. Correlations that make electrons heavier are left out."], "values": {"plasma_frequency_eV": 5.86, "rms_fermi_velocity_1e5_m_per_s": 4.1, "resistivity_times_mean_free_path_1e-16_ohm_m2": 6.67, "lowest_plasma_frequency_eV": 4.62, "highest_plasma_frequency_eV": 7.3, "resistivity_times_mean_free_path_along_best_axis_1e-16_ohm_m2": 4.79, "resistivity_times_mean_free_path_along_worst_axis_1e-16_ohm_m2": 9.46}, "structure": {"cell": {"a": 3.867, "b": 19.635, "c": 2.707}, "sites": [["Rh", "4i", 0, 0.1354, 0], ["Ir", "2a", 0, 0, 0], ["Ir", "4j", 0, 0.432, 0.5], ["Pt", "4j", 0, 0.2948, 0.5]], "relaxed_in": "r²SCAN", "starting_structure": "a calculated one from the Alexandria database"}, "ground_state": {"method": "r²SCAN", "program": "dft", "energy_above_hull_meV_per_atom": 70, "magnetic_order": "none"}, "notes_on_the_results": {"notes": ["The plasma frequency is 7.30 eV along c, 5.31 along a and 4.62 along b, with a root mean square of 5.86. On their own k-mesh, these sums have 1.15 states per eV and atom at the Fermi level.", "The resistivity times λ is 4.79 × 10⁻¹⁶ Ω m² along c, 7.39 along a and 9.46 along b, with a harmonic mean of 6.67."]}, "run_times": {"this_property": ["r²SCAN single point with band energies (7 atoms, 400 k-points, bands at 135 k-points): 20 s on 4 vCPUs (AMD EPYC).", "r²SCAN single point with band energies, 7 runs (7 atoms, 400 k-points): from 9 s (bands at 320 k-points) to 18 s (bands at 1,128 k-points) on 16 vCPUs, summing to 94 s.", "BoltzTraP2, band interpolation and Boltzmann transport, 4 runs (7 atoms, 13 bands): from 8 s (135 irreducible k-points) to 46 s (2,256 irreducible k-points) on 4 vCPUs (AMD EPYC), summing to 77 s.", "Together these used 32 vCPU-minutes."]}}